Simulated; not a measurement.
{"material": "GaN with Mg on 4.17% of the cation sites and Ta on 2.08% of the cation sites, stress-free", "wanted": "its permittivity, stiffness and piezoelectric constants", "series": ["GaN with 2 Mg on cation sites and 1 X on cation sites, in a cell of 48 formula units, stress-free: the element X changes", "GaN with 2 X on cation sites and 1 Ta on cation sites, in a cell of 48 formula units, stress-free: the element X changes", "GaN with 2n Mg on cation sites and n Ta on cation sites, in a cell of 48 formula units, stress-free: the number n changes"], "method": "Plane-wave PAW DFT in our DFT code, at 0 K, in a neutral periodic cell of 48 formula units, Ga45Mg2TaN48, with a smooth cutoff centred at 570 eV (510 in HSE06). Structures were searched with the learned potential PET-MAD, and relaxed on the forces of r²SCAN+rVV10. The cations are in one fixed quasi-random arrangement. The cell's a and c are relaxed, and it keeps its hexagonal shape. Values in r²SCAN, PBEsol, LDA and HSE06 are each relaxed again in that functional, on its own lattice. Gaps are between the last filled and the first empty level on four k-points that include Γ, after a search for lower electronic states. Optical permittivities and Born charges are by perturbation theory, on k-points that our DFT code refines. The ions' harmonic response, the stiffness and the Berry phases are by finite differences on a shifted 2×2×2 k-mesh, and in HSE06 on those four points.", "definitions": "Permittivities are relative and at fixed strain, stiffnesses are at fixed field, and piezoelectric constants are the proper ones. All are those of one domain, with no part from moving walls, hopping defects or a change of phase. Axis 3 is c, from a cation to the anion that it bonds along c, and the tensors are averaged about it. d33f = e33/C33 and e31f = e31 − e33·C13/C33 are a clamped film's, kt² = e33²/(e33² + ε₀·ε33·C33), and the sound speed is the longitudinal one at open circuit. The effective polar frequency is that at which one vibration with all the Born charges' strength would give the ions' part of the permittivity. The shifts are means along axis 3, for a field or a strain along it, and linearity is tested only there. Coordinations are Hoppe's effective ones.", "known_errors": ["Mean errors of r²SCAN+rVV10 against measurements at room temperature, with marks that were set beforehand: undoped wurtzites' stiffness, 5% on 15 values (mark 10%); undoped wurtzites' piezoelectric constants, 17% on 6 values (mark 20%); undoped wurtzites' static permittivity, 8% on 5 values (mark 15%); d33 in wurtzite alloys other than AlScN, 57% on 4 values (mark 30%), which misses; their gain in d33, 37% on 6 changes with doping (mark 50%); wurtzites' optical permittivity, 12% on 11 values (mark 10%) and 37% on 5 changes with doping (mark 50%), which misses.", "For GaN alone, the sizes were off by these amounts: static permittivity +0 to +1% (2 values); stiffness −2 to +5% (5 values); optical permittivity +1% (1 value).", "Most alloys' measured values are films' or resonators', and laboratories differ by up to about half, so that error may not all be the method's. Strained films, GaN's piezoelectric constants and hosts other than AlN, GaN and ZnO weren't checked against measurements.", "Against denser k-meshes, in three alloys, the semilocal permittivities, stiffnesses and e33 moved by 0.2% at most, and the shears' e by under 2%.", "In 8 polar cells VASP, along our DFT code's patterns of shifts, differed on average by 12.6% in the ions' part of ε33, 1.2% in e33 and 0.3% in C33.", "In 12 nitride alloys, the standard deviation between two or three quasi-random arrangements was 0 to 8% in e33, 1 to 12% in d33f and 0 to 5% in ε33."], "phases": {"wurtzite": {"static_permittivity_33": {"r²SCAN+rVV10": 10.88, "r²SCAN": 10.98, "PBEsol": 11.58, "LDA": 11.11, "HSE06": 10.64}, "static_permittivity_11": {"r²SCAN+rVV10": 9.72, "r²SCAN": 9.79, "PBEsol": 10.32, "LDA": 9.93, "HSE06": 9.45}, "optical_permittivity_33": {"r²SCAN+rVV10": 5.61, "r²SCAN": 5.6, "PBEsol": 6.11, "LDA": 5.93, "HSE06": 5.27}, "optical_permittivity_11": {"r²SCAN+rVV10": 5.43, "r²SCAN": 5.42, "PBEsol": 5.9, "LDA": 5.72, "HSE06": 5.12}, "e33_C_per_m2": {"r²SCAN+rVV10": 0.86, "r²SCAN": 0.79, "PBEsol": 0.82, "LDA": 0.89, "HSE06": 0.83}, "e31_C_per_m2": {"r²SCAN+rVV10": -0.44, "r²SCAN": -0.4, "PBEsol": -0.43, "LDA": -0.47, "HSE06": -0.41}, "e15_C_per_m2": {"r²SCAN+rVV10": -0.3, "r²SCAN": -0.27, "PBEsol": -0.29, "LDA": -0.32, "HSE06": -0.28}, "d33_pm_per_V": {"r²SCAN+rVV10": 3.1, "r²SCAN": 2.9, "PBEsol": 3.2, "LDA": 3.2, "HSE06": 3.0}, "d31_pm_per_V": {"r²SCAN+rVV10": -1.5, "r²SCAN": -1.4, "PBEsol": -1.6, "LDA": -1.6, "HSE06": -1.5}, "d15_pm_per_V": {"r²SCAN+rVV10": -3.3, "r²SCAN": -2.9, "PBEsol": -3.3, "LDA": -3.5, "HSE06": -3.0}, "d33f_pm_per_V": {"r²SCAN+rVV10": 2.28, "r²SCAN": 2.12, "PBEsol": 2.31, "LDA": 2.33, "HSE06": 2.22}, "e31f_C_per_m2": {"r²SCAN+rVV10": -0.67, "r²SCAN": -0.61, "PBEsol": -0.65, "LDA": -0.71, "HSE06": -0.63}, "thickness_coupling_kt2_percent": {"r²SCAN+rVV10": 2.0, "r²SCAN": 1.7, "PBEsol": 1.8, "LDA": 2.1, "HSE06": 1.9}, "C33_GPa": {"r²SCAN+rVV10": 377, "r²SCAN": 373, "PBEsol": 356, "LDA": 381, "HSE06": 375}, "C11_GPa": {"r²SCAN+rVV10": 349, "r²SCAN": 346, "PBEsol": 329, "LDA": 350, "HSE06": 352}, "C12_GPa": {"r²SCAN+rVV10": 135, "r²SCAN": 130, "PBEsol": 126, "LDA": 137, "HSE06": 132}, "C13_GPa": {"r²SCAN+rVV10": 100, "r²SCAN": 96, "PBEsol": 95, "LDA": 103, "HSE06": 98}, "C44_GPa": {"r²SCAN+rVV10": 92, "r²SCAN": 93, "PBEsol": 87, "LDA": 91, "HSE06": 96}, "sound_speed_along_c_km_per_s": {"r²SCAN+rVV10": 7.93, "r²SCAN": 7.9, "PBEsol": 7.72, "LDA": 7.88, "HSE06": 7.93}, "gap_eV": {"r²SCAN+rVV10": 2.31, "r²SCAN": 2.31, "PBEsol": 1.83, "LDA": 2.06, "HSE06": 3.16}, "lattice_constants_A": {"r²SCAN+rVV10": [3.191, 5.183], "r²SCAN": [3.198, 5.194], "PBEsol": [3.196, 5.194], "LDA": [3.166, 5.149], "HSE06": [3.199, 5.187]}, "what_explains_them_in_r²SCAN+rVV10": {"c_over_a": 1.624, "mean_u": 0.3774, "least_and_most_buckling_of_a_column_A": [0.59, 0.66], "volume_per_cation_site_A3": 22.85, "density_g_per_cm3": 6.117, "by_element": {"Ga": {"coordination": 4.0, "bond_A": 1.945, "bader_charge_e": 1.66, "born_charge_11_33_e": [2.65, 2.78], "shift_against_N_pm_per_MV_per_cm": 0.24, "shift_against_N_pm_per_percent_of_strain": 0.85}, "Mg": {"coordination": 4.0, "bond_A": 2.039, "bader_charge_e": 1.7, "born_charge_11_33_e": [1.86, 1.98], "shift_against_N_pm_per_MV_per_cm": 0.23, "shift_against_N_pm_per_percent_of_strain": 1.29}, "Ta": {"coordination": 4.0, "bond_A": 1.946, "bader_charge_e": 2.52, "born_charge_11_33_e": [3.61, 4.27], "shift_against_N_pm_per_MV_per_cm": 0.2, "shift_against_N_pm_per_percent_of_strain": 1.66}, "N": {"coordination": 4.0, "bond_A": 1.949, "bader_charge_e": -1.68, "born_charge_11_33_e": [-2.63, -2.78]}}, "effective_polar_frequency_11_33_per_cm": [550, 522], "ions'_part_of_the_permittivity_33": {"linear": 5.27, "between fields of ±1 MV/cm": 5.28}, "with_the_ions_clamped": {"e33_C_per_m2": -0.86, "C33_GPa": 452}, "ions'_part_of_e33_C_per_m2": {"linear": 1.71, "between strains of ±0.5%": 1.71}}, "second_code": {"method": "VASP 6.6.1, in r²SCAN+rVV10 at 600 eV on a shifted 2×2×2 k-mesh, from its own forces, stresses and Berry phases at our DFT code's structure, with the ions free only along our DFT code's patterns of shifts", "ions'_part_of_the_permittivity_33": {"our DFT code": 5.27, "VASP": 5.16}, "e33_C_per_m2": {"our DFT code": 0.86, "VASP": 0.89}, "C33_GPa": {"our DFT code": 377, "VASP": 379}}}}, "changes": {"from": "GaN, stress-free", "the wurtzite phase's static permittivity along c": {"r²SCAN+rVV10": 0.34, "r²SCAN": 0.35, "PBEsol": 0.39, "LDA": 0.41, "HSE06": 0.36, "methods_agree_on_the_sign": "yes"}, "the wurtzite phase's e33, in C/m²": {"r²SCAN+rVV10": 0.07, "r²SCAN": 0.06, "PBEsol": 0.07, "LDA": 0.08, "HSE06": 0.06, "methods_agree_on_the_sign": "yes"}, "the wurtzite phase's d33 with its plane clamped, in pm/V": {"r²SCAN+rVV10": 0.32, "r²SCAN": 0.3, "PBEsol": 0.35, "LDA": 0.35, "HSE06": 0.3, "methods_agree_on_the_sign": "yes"}, "the wurtzite phase's thickness coupling kt², in %": {"r²SCAN+rVV10": 0.4, "r²SCAN": 0.3, "PBEsol": 0.3, "LDA": 0.4, "HSE06": 0.3, "methods_agree_on_the_sign": "yes"}, "the wurtzite phase's C33, in GPa": {"r²SCAN+rVV10": -27, "r²SCAN": -26, "PBEsol": -26, "LDA": -28, "HSE06": -26, "methods_agree_on_the_sign": "yes"}}, "r²SCAN+rVV10_structure_of_the_wurtzite_phase": {"cell_A": [[9.572, 0.0, 0.0], [0.0, 11.052, 0.0], [0.0, 0.0, 10.366]], "fractional_positions": {"Ga": "0.0007 0.0011 0.9994; 0.1670 0.2503 0.9988; 0.0014 0.1670 0.2506; 0.1663 0.4153 0.2508; 0.0024 0.0001 0.5004; 0.1684 0.2508 0.5000; 0.0008 0.1675 0.7492; 0.1679 0.4170 0.7491; 0.0005 0.4991 0.9991; 0.1666 0.7504 0.9989; 0.0057 0.6644 0.2525; 0.1657 0.9168 0.2521; 0.9999 0.4986 0.5022; 0.1654 0.7517 0.5011; 0.0010 0.6655 0.7490; 0.1674 0.9177 0.7508; 0.3326 0.0009 0.9990; 0.4999 0.2505 0.9995; 0.3322 0.1678 0.2513; 0.4946 0.4120 0.2525; 0.4981 0.2481 0.5015; 0.3347 0.1646 0.7492; 0.3342 0.4989 0.9999; 0.4976 0.7508 0.9930; 0.3274 0.6648 0.2523; 0.4991 0.9226 0.2529; 0.3315 0.5001 0.5022; 0.4953 0.7537 0.5029; 0.3310 0.6655 0.7483; 0.4983 0.9184 0.7499; 0.6667 0.0008 0.9994; 0.8332 0.2488 0.9986; 0.6666 0.1670 0.2510; 0.8387 0.4120 0.2520; 0.6660 0.9997 0.5011; 0.8335 0.2478 0.5011; 0.6648 0.1661 0.7486; 0.8335 0.4167 0.7491; 0.6655 0.4967 0.9935; 0.8358 0.7515 0.9933; 0.8350 0.9237 0.2527; 0.6680 0.4947 0.5045; 0.8386 0.7534 0.5031; 0.6677 0.6662 0.7484; 0.8343 0.9185 0.7495", "Mg": "0.3324 0.0014 0.4998; 0.4988 0.4156 0.7483", "Ta": "0.6670 0.6670 0.2475", "N": "0.0002 0.0008 0.1875; 0.1657 0.2505 0.1869; 0.0003 0.1669 0.4384; 0.1648 0.4181 0.4378; 0.0002 0.0008 0.6890; 0.1669 0.2502 0.6888; 0.0001 0.1669 0.9380; 0.1666 0.4172 0.9388; 0.9995 0.5002 0.1882; 0.1662 0.7497 0.1875; 0.9986 0.6649 0.4392; 0.1592 0.9125 0.4359; 0.9998 0.4994 0.6895; 0.1649 0.7512 0.6893; 0.0001 0.6661 0.9386; 0.1656 0.9162 0.9405; 0.3325 0.9998 0.1885; 0.5008 0.2488 0.1886; 0.3325 0.1748 0.4347; 0.5008 0.4182 0.4394; 0.3322 0.9983 0.6966; 0.5000 0.2421 0.6861; 0.3333 0.1672 0.9398; 0.4996 0.4166 0.9465; 0.3326 0.5002 0.1900; 0.4988 0.7492 0.1877; 0.3330 0.6674 0.4385; 0.5077 0.9128 0.4360; 0.3258 0.5040 0.6861; 0.5004 0.7497 0.6898; 0.3325 0.6665 0.9386; 0.5007 0.9167 0.9403; 0.6673 0.0000 0.1878; 0.8335 0.2491 0.1877; 0.6673 0.1661 0.4381; 0.8338 0.4151 0.4382; 0.6677 0.9983 0.6893; 0.8332 0.2497 0.6890; 0.6668 0.1663 0.9384; 0.8339 0.4162 0.9391; 0.6680 0.4997 0.1904; 0.8348 0.7510 0.1886; 0.6681 0.6661 0.4344; 0.8338 0.9173 0.4391; 0.6743 0.5042 0.6872; 0.8343 0.7514 0.6895; 0.6673 0.6667 0.9413; 0.8338 0.9173 0.9389"}}, "run_times": ["one phase's search with PET-MAD, and its r²SCAN+rVV10 relaxations in our DFT code, 2 runs (96 atoms): 122 to 154 s each on 8 vCPUs (AMD EPYC).", "r²SCAN+rVV10 relaxations and responses to fields and strains, for 1 phase, in our DFT code (96 atoms): 4,136 s on 16 vCPUs (Intel Xeon 6975P-C).", "the phases relaxed again in r²SCAN, in our DFT code, with steps from PET-MAD (96 atoms): 55 s on 8 vCPUs (AMD EPYC).", "r²SCAN relaxations and responses to fields and strains, for 1 phase, in our DFT code (96 atoms): 2,745 s on 16 vCPUs (Intel Xeon).", "the phases relaxed again in PBEsol, in our DFT code, with steps from PET-MAD (96 atoms): 58 s on 8 vCPUs (Intel Xeon).", "PBEsol relaxations and responses to fields and strains, for 1 phase, in our DFT code (96 atoms): 1,801 s on 16 vCPUs (AMD EPYC 9R45).", "the phases relaxed again in LDA, in our DFT code, with steps from PET-MAD (96 atoms): 46 s on 8 vCPUs (AMD EPYC).", "LDA relaxations and responses to fields and strains, for 1 phase, in our DFT code (96 atoms): 1,654 s on 16 vCPUs (AMD EPYC).", "HSE06 relaxations and responses to fields and strains, for 1 phase, in our DFT code (96 atoms): 7,595 s on 16 vCPUs (AMD EPYC)."]}